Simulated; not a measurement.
{"formula": "Mg2VWO6", "space_group": "P1", "property": "Bader charges", "method": {"name": "r²SCAN+U (U = 1 eV on V and 3 eV on W), with Bader's analysis of the density", "program": "our DFT code", "known_error": "In our tests on over 100 crystals, our DFT code's and VASP's mean charges of an element differed by 0.01 e in the median, and by about 0.3 e at most, in perchlorates, where our DFT code's match a calculation with all the electrons."}, "notes": ["Sites are numbered by element in the order of the structure's list, and are given only where an element's atoms differ by 0.05 e or more.", "A Bader charge is not an oxidation state: in a salt it's usually smaller, and in an alloy it also counts how the atoms share the space.", "Our own script averages the atoms' charges, and gives any maximum of the density on a bond between two like atoms of a non-metal or metalloid to those atoms.", "The values leave out spin–orbit coupling.", "The remaining notes are on the crystal's structure and ground state.", "The gap in r²SCAN+U may be too narrow, but a U on Mo or W can also open a gap in a crystal that is really a metal.", "The magnetic orders were compared without spin–orbit coupling, which is strong on W, and can change which is lowest.", "r²SCAN+U can choose the wrong magnetic order, or give one to a crystal that really has none."], "caution": "The crystal's structure or ground state is in some doubt; see the notes after the results.", "structure": {"cell": {"a": 5.094, "b": 5.126, "c": 5.463, "alpha": 62.51, "beta": 62.38, "gamma": 60.82}, "sites": [["Mg", "1a", 0, 0, 0], ["Mg", "1a", 0.4942, 0.5106, 0.5013], ["V", "1a", 0.7064, 0.7073, 0.8776], ["W", "1a", 0.205, 0.2076, 0.3819], ["O", "1a", 0.0894, 0.8222, 0.6691], ["O", "1a", 0.3187, 0.5929, 0.1675], ["O", "1a", 0.4147, 0.1024, 0.6558], ["O", "1a", 0.5873, 0.9261, 0.171], ["O", "1a", 0.816, 0.4286, 0.6691], ["O", "1a", 0.9432, 0.3134, 0.1715]], "relaxed_in": "r²SCAN+U (U = 1 eV on V and 3 eV on W)", "starting_structure": "a calculated one from the Materials Project"}, "values": {"mean_charges_e": {"Mg": 1.76, "V": 1.96, "W": 2.87, "O": -1.39}, "charges_of_unlike_sites_e": {"O1": -1.4, "O2": -1.4, "O3": -1.4, "O4": -1.4, "O5": -1.4, "O6": -1.35}, "mean_basin_volumes_Å3": {"Mg": 4.7, "V": 8.1, "W": 9.7, "O": 13.0}}, "ground_state": {"method": "r²SCAN+U", "program": "our DFT code", "energy_above_hull_meV_per_atom": 63, "magnetic_order": "ferromagnetic"}, "notes_on_the_results": {"notes": ["The remaining notes are on the crystal's structure and ground state.", "The lowest calculated mixture of competing phases rests on the fitted energy of W, with which that metal's compounds are usually off by 0.1 eV for each of its atoms, and seldom by over 0.3. Alloys and other metal-rich compounds of W are left out in r²SCAN+U, and one of them might lower the mixture."]}, "run_times": {"this_property": ["Our DFT code, r²SCAN+U single point with Bader charges (10 atoms, 384 k-points, spin-polarised): 49 s on 16 vCPUs (AMD EPYC)."]}}